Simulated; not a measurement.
{"formula": "Na3NbOF6", "space_group": "P2_12_12_1", "property": "refractive index and optical absorption", "method": {"name": "r²SCAN by independent particles, moved to HSE06's gap, without excitons, local fields, phonons or spin–orbit coupling", "program": "dft", "known_error": "In our tests on 54 crystals with direct gaps over 1.2 eV, it missed the refractive index measured below the gap by 3% on average, while Abbe numbers were about a quarter too high, and absorption near the edge was often only half the measured."}, "notes": ["The onsets share the error of HSE06's gap. In our tests on 35 oxides of early transition metals to which it gave over 4 eV, HSE06's gap was always wider than the measured one, mostly an edge of absorption, by 1.0 eV on average.", "Coordinates of k are in the reciprocal axes of the conventional cell.", "The remaining notes are on the crystal's structure and ground state.", "In a wide-gap oxide of Ti, V, Nb, Ta, Mo or W, the gap in r²SCAN is typically 0 to 15% below the measured edge of absorption, by our tests."], "values": {"refractive_index_at_long_wavelengths": 1.54, "electronic_permittivity": 2.39, "refractive_index_at_589_nm": 1.56, "refractive_index_at_589_nm_by_polarisation": {"along a": 1.62, "along b": 1.54, "along c": 1.51}, "birefringence_at_long_wavelengths": 0.1, "birefringence_at_589_nm": 0.108, "abbe_number": 54, "onset_of_direct_absorption_at_1_per_μm_eV": 7.23, "onset_above_band_gap_eV": 0.01, "onset_of_direct_absorption_at_10_per_μm_eV": 7.23, "direct_absorption_at_589_nm_per_μm": 0, "efficiency_of_an_ideal_solar_cell_0.5_μm_thick_by_direct_absorption_percent": 0.0}, "structure": {"cell": {"a": 5.628, "b": 5.732, "c": 16.765}, "sites": [["Na", "4a", 0.2148, 0.0075, 0.0047], ["Na", "4a", 0.2348, 0.0335, 0.7417], ["Na", "4a", 0.2394, 0.5156, 0.1245], ["Nb", "4a", 0.2454, 0.4907, 0.3749], ["O", "4a", 0.0144, 0.157, 0.6106], ["F", "4a", 0.0534, 0.2505, 0.4388], ["F", "4a", 0.0845, 0.1596, 0.1341], ["F", "4a", 0.0802, 0.2714, 0.2987], ["F", "4a", 0.1319, 0.1765, 0.8764], ["F", "4a", 0.1536, 0.4219, 0.7607], ["F", "4a", 0.2194, 0.6048, 0.4897]], "relaxed_in": "r²SCAN", "starting_structure": "a calculated one from the Materials Project"}, "ground_state": {"method": "r²SCAN", "program": "dft", "energy_above_hull_meV_per_atom": 0, "magnetic_order": "none"}, "notes_on_the_results": {"notes": ["Every transition is moved up by 1.30 eV, which makes the least direct gap 7.23 eV, as in HSE06. That is also its band gap, to within 0.02 eV.", "The transition across r²SCAN's least direct gap, at a point near k = (0, 0.2, 0), is weak: its Kane energy 2|p|²/m is 0.88 eV, as a mean over polarisations (2.2 along a, 0.45 along b and 0.03 along c). Several states lie at each end, and the Kane energy is summed over those at one end. The first transition at that point whose mean Kane energy is 1 eV or more lies 0.25 eV higher. But absorption is strong just above that gap, so the transition across the least direct gap doesn't describe the edge.", "Up to 14 eV, the mean ε₂, smoothed by 0.1 eV, has 5 peaks, of which the lowest in energy and the most prominent are 2.9 at 7.3 eV, 2.3 at 8.7 eV, 5.3 at 10.6 eV and 3.1 at 11.8 eV."]}, "run_times": {"this_property": ["HSE06 single point with band energies (44 atoms, 12 k-points, bands at 9 k-points): 77 s on 16 vCPUs (AMD EPYC).", "r²SCAN single point with independent-particle optics (44 atoms, 32 k-points, 16-point k-mesh for the optics, 325 bands, k·p interpolation between the k-points): 3.1 min on 4 vCPUs (AMD EPYC).", "r²SCAN single point with independent-particle optics (44 atoms, 32 k-points, 1 k-point for the optics, 105 empty bands): 50 s on 16 vCPUs (Intel Xeon).", "Together these used 46 vCPU-minutes."]}}